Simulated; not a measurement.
{"series": "Gases in amorphous SiOₓ with x = 1.75", "what_changes": "the gas", "about": "These values are gathered from the members' own records, and the series may have further members that aren't given here. A pair of members is compared in the methods that have both. The methods disagree on it if two put it in opposite orders, each by more than any stated margin, and it's otherwise too close to tell if one is within that margin. Signs are counted likewise. A percentage is null where the mean size is within the margin. Agreement between methods doesn't show that they're right.", "quantities": [{"quantity": "the energy of solution at the lowest site, above the free gas, in eV", "methods_and_checks": ["Plane-wave PAW DFT in VASP 6.6.1, at Γ, as medians over up to five periodic amorphous cells of about 100 to 150 atoms, each with one whole, neutral molecule or atom of the gas. The cells were quenched by a learned potential, or built by bond switching with an assumed chemistry, and then relaxed by DFT. A learned potential proposed the sites and paths, with N₂ standing in for O₂ and NO, and r²SCAN+rVV10 converged those that decide. The other methods are single points at its structures, and r²SCAN alone lacks long-range dispersion. There is no zero-point or thermal term. Only the whole gas is followed. One that reacts with a film may be held more tightly, or pass through in another form, which these values leave out. r²SCAN+rVV10's medians, with zero-point energy, were compared with measurements by marks that were set beforehand. For He, Ne, H₂, O₂, Ar and N₂ in plain, melt-quenched amorphous SiO₂ they're 0.07 eV from silica glass's heats of solution on average, and five bind too strongly. That passes the mark of 0.1 eV, but is 64% of their mean size, so it shows little more than that they're small. SiO₂ of ordinary density that was built by bond switching does the same. No other member was checked."], "members": [{"member": "He", "note": "In 5 of 5 cells, r²SCAN+rVV10 gives -0.05, -0.05, -0.04, -0.04 and -0.04. Doubts: a relaxation is unfinished.", "r²SCAN+rVV10": -0.04, "rev-vdW-DF2": -0.06, "PBE0-D3(BJ)": -0.06, "r²SCAN": -0.01}, {"member": "Ar", "note": "In 5 of 5 cells, r²SCAN+rVV10 gives -0.30, -0.28, -0.27, -0.26 and -0.28.", "rev-vdW-DF2": -0.25, "PBE0-D3(BJ)": -0.24, "r²SCAN": -0.09}, {"member": "H₂", "note": "In 5 of 5 cells, r²SCAN+rVV10 gives -0.14, -0.14, -0.13, -0.13 and -0.13.", "r²SCAN+rVV10": -0.13, "rev-vdW-DF2": -0.14}, {"member": "HF", "note": "In 5 of 5 cells, r²SCAN+rVV10 gives -0.49, -0.56, -0.58, -0.68 and -0.57.", "r²SCAN+rVV10": -0.57, "rev-vdW-DF2": -0.45}, {"member": "H₂O", "note": "In 5 of 5 cells, r²SCAN+rVV10 gives -0.52, -0.63, -0.70, -0.64 and -0.61.", "rev-vdW-DF2": -0.51, "PBE0-D3(BJ)": -0.52}, {"member": "NH₃", "note": "In 5 of 5 cells, r²SCAN+rVV10 gives -0.74, -0.65, -0.69, -0.71 and -0.69.", "rev-vdW-DF2": -0.67, "PBE0-D3(BJ)": -0.68, "r²SCAN": -0.47}, {"member": "N₂", "note": "In 5 of 5 cells, r²SCAN+rVV10 gives -0.32, -0.31, -0.26, -0.29 and -0.31.", "r²SCAN+rVV10": -0.31, "PBE0-D3(BJ)": -0.3, "r²SCAN": -0.08}, {"member": "O₂", "note": "In 5 of 5 cells, r²SCAN+rVV10 gives -0.35, -0.31, -0.30, -0.30 and -0.30.", "r²SCAN+rVV10": -0.3, "PBE0-D3(BJ)": -0.24, "r²SCAN": -0.11}]}, {"quantity": "the barrier to permeation, which is the highest energy on the lowest endless path minus the free gas's, in eV", "methods_and_checks": ["Plane-wave PAW DFT in VASP 6.6.1, at Γ, as medians over up to five periodic amorphous cells of about 100 to 150 atoms, each with one whole, neutral molecule or atom of the gas. The cells were quenched by a learned potential, or built by bond switching with an assumed chemistry, and then relaxed by DFT. A learned potential proposed the sites and paths, with N₂ standing in for O₂ and NO, and r²SCAN+rVV10 converged those that decide. The other methods are single points at its structures, and r²SCAN alone lacks long-range dispersion. There is no zero-point or thermal term. Only the whole gas is followed. One that reacts with a film may be held more tightly, or pass through in another form, which these values leave out. r²SCAN+rVV10's medians, with zero-point energy, were compared with measurements by marks that were set beforehand. Plain, melt-quenched amorphous SiO₂ passes, against silica glass. For He, Ne, H₂, O₂, Ar and N₂ the barriers to diffusion are off by 0.11 eV (14%) on average, and the permeabilities, at 200 to 1,000 °C, by a factor of 5. With Kr too, the permeabilities' activation energies are off by 0.16 eV (19%). Ar's barriers are too high, and O₂'s and N₂'s too low. SiO₂ of ordinary density that was built by bond switching is too open: its permeabilities are about 30 times too high, and their activation energies just miss their mark of 25%. A looser set of four barriers to diffusion, whose real films may differ from these cells, is off by 44%, and misses its mark of 35%. He's in amorphous ZrSiO₄ is within 1%, and water's is too low by under 10% in SiO₂ and by about a quarter in porous SiCOH, but H₂'s in hydrogenated carbon is six times too high. Against membranes that probably have pores or defects, with no mark, the activation energies of He and H₂ in SiC:H are six to eight times too high, and in the most methylated SiCOH, He's is about 20% too high and CO₂'s a third of the measured one. So a deposited film may pass a gas far more easily than these cells do. No other member was checked."], "members": [{"member": "He", "note": "In 5 of 5 cells, r²SCAN+rVV10 gives 0.25, 0.07, 0.37, 0.06 and 0.22. Doubts: a relaxation is unfinished.", "r²SCAN+rVV10": 0.22, "rev-vdW-DF2": 0.26, "PBE0-D3(BJ)": 0.22}, {"member": "Ar", "rev-vdW-DF2": 1.19, "PBE0-D3(BJ)": 1.28, "r²SCAN": 1.39}, {"member": "H₂", "note": "In 5 of 5 cells, r²SCAN+rVV10 gives 0.37, 0.10, 0.54, 0.10 and 0.38.", "r²SCAN+rVV10": 0.37, "rev-vdW-DF2": 0.45, "PBE0-D3(BJ)": 0.34, "r²SCAN": 0.47}, {"member": "HF", "note": "In 5 of 5 cells, r²SCAN+rVV10 gives 0.07, -0.20, 0.28, -0.25 and 0.16. Doubts: a cell's value may be too low.", "rev-vdW-DF2": 0.26, "PBE0-D3(BJ)": 0.2, "r²SCAN": 0.22}, {"member": "H₂O", "note": "In 5 of 5 cells, r²SCAN+rVV10 gives 0.27, -0.05, 0.50, -0.05 and 0.32.", "rev-vdW-DF2": 0.43, "PBE0-D3(BJ)": 0.38, "r²SCAN": 0.48}, {"member": "NH₃", "note": "In 5 of 5 cells, r²SCAN+rVV10 gives 0.49, 0.23, 0.42, 0.29 and 0.60. Doubts: a lower path may have been missed.", "rev-vdW-DF2": 0.53, "r²SCAN": 0.66}, {"member": "N₂", "rev-vdW-DF2": 1.07, "PBE0-D3(BJ)": 1.08, "r²SCAN": 1.26}, {"member": "O₂", "note": "In 5 of 5 cells, r²SCAN+rVV10 gives 0.79, 0.08, 0.83, 0.20 and 0.69.", "PBE0-D3(BJ)": 0.91, "r²SCAN": 0.95}]}, {"quantity": "the barrier to diffusion, which is the highest energy on the lowest endless path minus the lowest site's, in eV", "methods_and_checks": ["Plane-wave PAW DFT in VASP 6.6.1, at Γ, as medians over up to five periodic amorphous cells of about 100 to 150 atoms, each with one whole, neutral molecule or atom of the gas. The cells were quenched by a learned potential, or built by bond switching with an assumed chemistry, and then relaxed by DFT. A learned potential proposed the sites and paths, with N₂ standing in for O₂ and NO, and r²SCAN+rVV10 converged those that decide. The other methods are single points at its structures, and r²SCAN alone lacks long-range dispersion. There is no zero-point or thermal term. Only the whole gas is followed. One that reacts with a film may be held more tightly, or pass through in another form, which these values leave out. r²SCAN+rVV10's medians, with zero-point energy, were compared with measurements by marks that were set beforehand. Plain, melt-quenched amorphous SiO₂ passes, against silica glass. For He, Ne, H₂, O₂, Ar and N₂ the barriers to diffusion are off by 0.11 eV (14%) on average, and the permeabilities, at 200 to 1,000 °C, by a factor of 5. With Kr too, the permeabilities' activation energies are off by 0.16 eV (19%). Ar's barriers are too high, and O₂'s and N₂'s too low. SiO₂ of ordinary density that was built by bond switching is too open: its permeabilities are about 30 times too high, and their activation energies just miss their mark of 25%. A looser set of four barriers to diffusion, whose real films may differ from these cells, is off by 44%, and misses its mark of 35%. He's in amorphous ZrSiO₄ is within 1%, and water's is too low by under 10% in SiO₂ and by about a quarter in porous SiCOH, but H₂'s in hydrogenated carbon is six times too high. Against membranes that probably have pores or defects, with no mark, the activation energies of He and H₂ in SiC:H are six to eight times too high, and in the most methylated SiCOH, He's is about 20% too high and CO₂'s a third of the measured one. So a deposited film may pass a gas far more easily than these cells do. No other member was checked."], "members": [{"member": "He", "note": "In 5 of 5 cells, r²SCAN+rVV10 gives 0.30, 0.12, 0.41, 0.10 and 0.26. Doubts: a relaxation is unfinished.", "r²SCAN+rVV10": 0.26, "PBE0-D3(BJ)": 0.26}, {"member": "Ar", "note": "In 5 of 5 cells, r²SCAN+rVV10 gives 1.70, 0.74, 1.78, 0.89 and 1.43.", "r²SCAN+rVV10": 1.43, "rev-vdW-DF2": 1.47, "PBE0-D3(BJ)": 1.54, "r²SCAN": 1.48}, {"member": "H₂", "note": "In 5 of 5 cells, r²SCAN+rVV10 gives 0.51, 0.25, 0.67, 0.23 and 0.52.", "r²SCAN+rVV10": 0.51, "r²SCAN": 0.52}, {"member": "HF", "note": "In 5 of 5 cells, r²SCAN+rVV10 gives 0.56, 0.35, 0.86, 0.43 and 0.73. Doubts: a cell's value may be too low.", "rev-vdW-DF2": 0.66, "PBE0-D3(BJ)": 0.57, "r²SCAN": 0.57}, {"member": "H₂O", "note": "In 5 of 5 cells, r²SCAN+rVV10 gives 0.79, 0.58, 1.20, 0.59 and 0.93.", "PBE0-D3(BJ)": 0.8, "r²SCAN": 0.8}, {"member": "NH₃", "note": "Doubts: a lower path may have been missed.", "rev-vdW-DF2": 1.16, "PBE0-D3(BJ)": 1.07, "r²SCAN": 1.1}, {"member": "N₂", "rev-vdW-DF2": 1.39, "PBE0-D3(BJ)": 1.4, "r²SCAN": 1.36}, {"member": "O₂", "rev-vdW-DF2": 1.12, "r²SCAN": 1.06}]}]}